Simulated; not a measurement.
{"title": "Selective deposition: HfCl₄ [hafnium tetrachloride] on a layer of the inhibitor Si(nPr)Cl₃ [trichloro(propyl)silane] on amorphous Si₃N₄ with 4.3 NH₂ and 4.3 NH per nm²", "layer": {"each_molecule_binds_by": "Si(nPr)Cl₃ + H* → SiC₃H₇Cl₂* + HCl", "molecules_in_the_full_cell": 3, "molecules_per_nm2": 2.6, "note": "The layer is taken as given here, whether or not it would form and last at a process's temperature."}, "notation": "A star marks what is bound to the surface, and an inhibitor's group is written as its formula in square brackets.", "series": [{"series": "Selective deposition: HfCl₄ [hafnium tetrachloride] on a layer of Si(nPr)Cl₃ [trichloro(propyl)silane] on each surface", "what_changes": "the surface"}, {"series": "Selective deposition: each precursor on a layer of Si(nPr)Cl₃ [trichloro(propyl)silane] on amorphous Si₃N₄ with 4.3 NH₂ and 4.3 NH per nm²", "what_changes": "the precursor"}, {"series": "Selective deposition: HfCl₄ [hafnium tetrachloride] on a layer of each inhibitor on amorphous Si₃N₄ with 4.3 NH₂ and 4.3 NH per nm²", "what_changes": "the inhibitor"}], "method": {"slab": "The slab was cut from a glass that learned NEP potentials quenched from the melt, and that r²SCAN+rVV10 relaxed to zero stress. Its lower part is held, and the cut bonds there are capped with H. The learned PET-MAD-S 1.6 annealed both the glass and the slab's top, and r²SCAN+rVV10 then chose among several forms. Learned potentials proposed the layer's packing. For this record DFT relaxed all but the 39 held atoms of the slab's 141 (Si₃₄C₉H₄₆N₄₆Cl₆), in a periodic cell of 10.73 by 10.87 Å at 87° (1.16 nm²) that is 27.5 Å high. Those atoms and that height are the full layer's.", "dft": "Plane-wave PAW DFT, with a cutoff of 510 eV (around which the plane waves fade out), the Γ point alone, Gaussian smearing of 0.01 eV and a dipole correction. Each gas is one molecule in a box, at the same cutoff. Structures were converged on r²SCAN+rVV10's own forces, to 0.05 eV/Å, or at worst 0.1, unless a doubt says otherwise, by our optimiser, in which a learned potential only chooses the next point. Each energy is then a single point with a search for lower electronic states, magnetic ones included. The values in HSE06-D3(BJ), optB88-vdW, rev-vdW-DF2 and ωB97M-V are such single points on r²SCAN+rVV10's structures, and not those methods' own minima or saddles.", "search": "The structures were proposed by the potential PET-MAD (PET-MAD-S 1.6, learned from r²SCAN without spin), with D3(BJ) added. For binding, the whole precursor was dropped on the layer from up to 32 starts, and the lowest were briefly annealed with the layer. A reaction's own start counts as bound too, unless the potential's way in to it has a hump that would hinder it. A lower start behind such a hump is noted, or listed as a reaction if it binds by over 1.8 eV. Each search's energies count from the lowest, in DFT, of a few forms of the layer alone, among them any lower one that it had itself made. These reactions were searched, unless a note says otherwise: the sort that is fastest on the clean face and up to two others, at the roomiest places that the layer leaves, and the likeliest of a few sorts of attack on the inhibitor. For each, the precursor was lowered into the layer from up to 32 starts, held with its bonds half made, and annealed. The lowest structures were climbed to saddles, or scanned along those bonds. Where the top was low, the precursor was also drawn back out by stages, to look for a higher point on its way in. DFT then converged the best path's top and its products, but didn't follow the path between them. A saddle has a negative curvature in DFT along the reacting bonds, and may have soft unstable motions besides. Where none was reached, the top is a structure that springs held, without the springs' energy, which can lie above or below the true saddle. Where the way in has a top too, the values are for the one whose free energy at 500 K is estimated to be higher, and each rate takes whichever is higher by its own method and temperature. A second learned potential also annealed some of the best structures, and its structure is used where DFT found that clearly lower. A lower pose or path, or another reaction altogether, may exist.", "states": "All of these are r²SCAN+rVV10's, unless a key names another method. An atom's number is its place in the cell, and a bonded neighbour is any atom within about 1.3 times the sum of the covalent radii, which at a saddle can be a mere contact. Energies count from the surface before the step, with any arriving gas far away. A slab's gap and edges are those of the whole thin slab at its k-points, surface states and underside included, so they aren't the material's own. The dipole is the whole cell's, and is positive where its positive end is on top. The room above a site is the mean distance to the inhibitors' nearest heavy atom from points 1.5, 3 and 4.5 Å above it, each counted up to 6 Å. Positions are those of the precursor and the atoms that hold it, with the vacuum along +z.", "rates": "Rates are by transition-state theory, from each named method's energies on r²SCAN+rVV10's structures, with a value for each temperature. The spread is the range of the methods' logarithms. rev-vdW-DF2 and optB88-vdW are close kin, so their agreement shows little. Gases are ideal, with their translation, rigid rotation, symmetry number and spin. Vibrations from the clean face are r²SCAN+rVV10's harmonic ones for the same sort of state without the inhibitor, so they leave out any entropy that crowding takes. Estimated vibrations come from a rule of ours, which turns a gas's rigid motions into soft vibrations and is fitted to calculated ones, so their prefactors are only typical ones. On 919 calculated states, most of them outside that fit, it misses the free energy's thermal part by 12% on average (about 13-fold in a rate at 280 °C), and by far more with bulky ligands, so it's shifted to match a like calculated state where there is one. Every site is taken to cover 0.2 nm², to match the calculated one, to ignore its neighbours and to trap each molecule that strikes it while it's empty. Desorption follows from that by detailed balance. “At once” marks a constant over kT/h, about 10¹³ s⁻¹, where this theory fails and no spread is given. A reaction's rate is how fast an unreacted site is converted for good, if that were its only reaction. A product can fall back until its by-product leaves, or until a further step uses it up, which is assumed to take a second. Only the time that a site spends unreacted is counted, so a rate can exceed that step's. The rate includes the wait for a molecule, so it can't exceed the collisions, and methods that all reach that limit may still differ on the barrier. Tunnelling, other conformers and a weakly bound molecule's free gliding are left out, so the spread isn't the whole error. These are single steps on an ideal face, and not rates of growth."}, "known_errors": ["This method's transition states missed our check against measurements: r²SCAN+rVV10 put 18 of 19, mostly of small molecules on silicon and metals, lower against the gas than experiments do, and was off by 0.38 eV on average (76% of their mean size, or 3.7 decades in a rate at 250 °C), and rev-vdW-DF2 by 0.30 eV (59%). A second check judged r²SCAN+rVV10's mean errors by pass marks that we fixed beforehand. Its measurements are mostly of small molecules, and its desorptions mostly of weakly bound ones, near 200 K. The 55 free-energy barriers to desorption from metals were 22% off, mostly too high, which passes, but is no better than guessing one value for all (rev-vdW-DF2 was 30% off, mostly too low, and misses). Without Au and Ag r²SCAN+rVV10's error is 32%, which would miss. The 31 on bare oxides and graphite were 18% off, which passes (rev-vdW-DF2 was 29% off, and misses). The 20 prefactors of desorption were 1.5 decades off, mostly too high, which only just passes, but is no better than guessing one value for all. The 16 free-energy barriers to a first reaction on metals were 26% off, mostly too low, which misses (rev-vdW-DF2 was 26% off, mostly too low, and misses). The 14 free-energy barriers to a layer's decomposition on metals were 51% off, mostly too high, which misses, and is no better than guessing one value for all (rev-vdW-DF2 was 50% off, and misses). The worst was four times too high, in a perfect layer that left its fragments no free site, and 3 more layers gave no value. The 10 chances that a precursor reacts at a collision were 4.2 decades off, too high in 8, which misses, and is no better than guessing one value for all (rev-vdW-DF2 was 4.0 decades off, too high in 8, and misses). About half of those references are our estimates from the dose that saturates a face, whereas the calculation is for its best site. The 12 chances that H₂ or CH₄ reacts at a collision with a metal were 1.6 decades off, too high in 12, which passes (rev-vdW-DF2 was 1.0 decades off, too high in 10, and passes). The 43 full layers' densities were 27% off, which misses. On metals the outcome was right for 42 of 43 molecules that react on heating, and 18 of 27 that leave whole, which misses. Another 5 of its slowest cases hadn't ended. No rate was checked for a precursor of Mo, Ru or Hf, on a native oxide, or for any precursor on a layer.", "The layer is one packing in a small periodic cell, on an ideal slab, and a missing molecule repeats in every cell. A real layer has a range of gaps, and boundaries and dirt, and can spread aside to make room. A co-reactant can also change it, as by hydrolysing a silane's remaining ligands. So these numbers don't say whether a real film grows. No barrier in a layer has been checked against a measurement.", "Forty cases on layers were searched again, from another seed and with twice the effort. In r²SCAN+rVV10, 76 bound states moved by 0.06 eV on average (5% of the binding), and three were lower by 0.2 to 0.9 eV. 126 reactions' tops moved by 0.15 eV (13% of their mean distance from the gas's level): 12 were lower by 0.2 to 1.3 eV, and 14 higher by 0.2 to 1.0. So the fastest rate at 250 °C moved over a hundredfold on 17 of 75 faces. Both searches share their potentials and their rules for sites, and can miss the same path.", "Outside the rates, energies are electronic ones, extrapolated to no smearing, with no zero-point, thermal or entropy terms and no spin–orbit coupling. They hold for this slab and coverage, and the slab's size wasn't varied for this case.", "These are calculated steps on ideal slabs, and no forecast of whether or where a film grows, even where the methods agree. A rule that we built on such steps called 22 of 50 published cases of selective deposition rightly (44%), where always saying “no selectivity” gets 25.", "The Si₃N₄ slab isn't in its lowest form. The values here count from the slab as it was prepared, unless they say otherwise."], "doubts": ["This is one patch of 1.2 nm² of one glass, whose sites differ from each other and from other patches'. Its top has tetrahedra that share an edge, which may be unusually reactive."], "on_the_full_layer": {"the_layer_alone": {"room_above_the_roomiest_site_Å": 2.6, "gap_eV": {"r²SCAN+rVV10": 3.98, "HSE06-D3(BJ)": 4.85}, "band_edges_from_the_vacuum_eV": {"r²SCAN+rVV10": {"highest_filled": -5.07, "lowest_empty": -1.09}, "HSE06-D3(BJ)": {"highest_filled": -5.71, "lowest_empty": -0.86}}, "dipole_e_Å": 0.11}, "binding": {"value": {"quantity": "adsorption energy of the whole precursor, which is negative where it binds", "eV": {"r²SCAN+rVV10": -0.66, "HSE06-D3(BJ)": -0.76, "optB88-vdW": -0.81, "rev-vdW-DF2": -0.55, "ωB97M-V": -0.78}, "agreement": "The slab's 5 methods with dispersion agree on the sign, and span 0.26 eV, or 39% of r²SCAN+rVV10's value."}, "held_by": "bonding of its Hf to an inhibitor's Cl", "shortest_distances_Å": {"its Hf to an inhibitor's Cl": 3.06}, "height_of_its_Hf_above_the_undisturbed_layer's_highest_heavy_atom_Å": -0.2, "bader_charge_of_the_bound_molecule_e": -0.02}, "reactions": [{"sort": "exchange of its Cl with the face's N–H", "equation": "N–H* + HfCl₄ → N–HfCl₃* + HCl", "outcome": "DFT converged a saddle. On the way in between the inhibitors, the potential found no hump that lay above both its own top of the reaction and a level 1.1 eV under the gas.", "doubts": ["Some of these results are doubtful; see the notes after them."], "values": [{"quantity": "energy of the saddle, from the layer and the gas apart", "eV": {"r²SCAN+rVV10": 1.39, "HSE06-D3(BJ)": 1.2, "optB88-vdW": 1.36, "rev-vdW-DF2": 1.56, "ωB97M-V": 1.31}, "agreement": "The slab's 5 methods with dispersion agree on the sign, and span 0.36 eV, or 26% of r²SCAN+rVV10's value."}, {"quantity": "barrier, from the bound precursor to the saddle", "eV": {"r²SCAN+rVV10": 2.05, "HSE06-D3(BJ)": 1.96, "optB88-vdW": 2.17, "rev-vdW-DF2": 2.11, "ωB97M-V": 2.09}, "agreement": "The slab's 5 methods with dispersion span 0.21 eV, or 10% of r²SCAN+rVV10's value."}, {"quantity": "that top less the same reaction's on the clean face, each from its own reactants apart, in its own cell and at its own best site, which needn't be the same one", "eV": {"r²SCAN+rVV10": 2.68, "HSE06-D3(BJ)": 2.7, "optB88-vdW": 2.58, "rev-vdW-DF2": 2.63, "ωB97M-V": 2.64}, "agreement": "The slab's 5 methods with dispersion agree on the sign, and span 0.12 eV, or 4% of r²SCAN+rVV10's value."}, {"quantity": "reaction energy with all the products on the surface, from the layer and the gas apart", "eV": {"r²SCAN+rVV10": 0.51, "HSE06-D3(BJ)": 0.26, "optB88-vdW": 0.43, "rev-vdW-DF2": 0.67, "ωB97M-V": 0.25}, "agreement": "The slab's 5 methods with dispersion agree on the sign, and span 0.42 eV, or 82% of r²SCAN+rVV10's value."}, {"quantity": "reaction energy with its last product in the gas, from the layer and the gas apart", "eV": {"r²SCAN+rVV10": 0.76, "HSE06-D3(BJ)": 0.52, "optB88-vdW": 0.71, "rev-vdW-DF2": 0.9, "ωB97M-V": 0.49}, "agreement": "The slab's 5 methods with dispersion agree on the sign, and span 0.41 eV, or 54% of r²SCAN+rVV10's value."}], "states": [{"state": "the reaction's top", "energy_eV": 1.39, "lengths_Å": {"Hf142–N100": 2.14, "N100–H101": 1.4, "Hf142–Cl143": 3.86, "H101–Cl143": 1.5, "H101–N95": 4.22}, "height_of_its_Hf_above_the_undisturbed_layer's_highest_heavy_atom_Å": -2.6, "bonded_neighbours_Å": {"N95": "H97 1.02, H96 1.02, Si63 1.82, Hf142 2.54", "N100": "H102 1.03, Si71 1.75, Hf142 2.14", "H101": "Cl143 1.50", "Hf142": "N100 2.14, N95 2.54, Cl146 2.28, Cl145 2.33, Cl144 2.35", "Cl143": "H101 1.50"}, "bader_charges_e": {"N95": -1.57, "N100": -1.73, "H101": 0.43, "Hf142": 2.45, "Cl143": -0.59}, "gap_eV": {"r²SCAN+rVV10": 3.09, "HSE06-D3(BJ)": 4.13}, "dipole_e_Å": -0.55}, {"state": "the products on the surface", "energy_eV": 0.51, "lengths_Å": {"Hf142–N100": 2.05, "N100–H101": 5.09, "Hf142–Cl143": 5.84, "H101–Cl143": 1.29, "H101–N95": 6.6}, "height_of_its_Hf_above_the_undisturbed_layer's_highest_heavy_atom_Å": -2.9, "bonded_neighbours_Å": {"N95": "H97 1.02, H96 1.02, Si63 1.79, Hf142 2.43", "N100": "H102 1.01, Si71 1.68, Hf142 2.05", "H101": "Cl143 1.29", "Hf142": "N100 2.05, N95 2.43, N90 2.74, Cl146 2.34, Cl144 2.41, Cl145 2.45", "Cl143": "H101 1.29"}, "bader_charges_e": {"N95": -1.56, "N100": -1.8, "H101": 0.33, "Hf142": 2.49, "Cl143": -0.35}, "gap_eV": {"r²SCAN+rVV10": 3.75, "HSE06-D3(BJ)": 4.76}, "dipole_e_Å": -0.97}, {"state": "the surface without what leaves", "energy_eV": 0.76, "lengths_Å": {"Hf142–N100": 2.06}, "height_of_its_Hf_above_the_undisturbed_layer's_highest_heavy_atom_Å": -2.8, "bonded_neighbours_Å": {"N95": "H97 1.02, H96 1.02, Si63 1.79, Hf142 2.44", "N100": "H102 1.01, Si71 1.68, Hf142 2.06", "Hf142": "N100 2.06, N95 2.44, Cl146 2.34, Cl145 2.41, Cl144 2.42"}, "bader_charges_e": {"N95": -1.56, "N100": -1.8, "Hf142": 2.48}, "gap_eV": {"r²SCAN+rVV10": 3.82, "HSE06-D3(BJ)": 4.82}, "dipole_e_Å": -0.66}], "positions_Å": {"the reaction's top": "Si63 1.44 4.25 12.42; Si71 1.31 1.43 13.25; N95 1.34 4.80 14.14; H96 0.68 5.58 14.26; H97 2.24 5.22 14.40; N100 0.97 1.77 14.93; H101 1.80 0.87 15.60; H102 0.11 1.29 15.21; Hf142 1.12 3.44 16.27; Cl143 2.60 -0.13 16.37; Cl144 2.70 4.96 17.11; Cl145 0.99 2.08 18.16; Cl146 -0.81 4.50 16.85"}, "notes_on_the_results": {"doubts": ["Its saddle wasn't followed down to the reactants and the products."]}}, {"sort": "an attack across the Si–N bond that anchors the inhibitor", "equation": "N–[C₃H₇Cl₂Si]* + HfCl₄ → N–HfCl₃* + [C₃H₇Cl₂Si]Cl", "outcome": "DFT converged a saddle, which in the learned potential leads from the whole precursor to the products.", "doubts": ["Its way in between the inhibitors wasn't followed all the way from the gas, and may have a higher point."], "values": [{"quantity": "energy of the saddle, from the layer and the gas apart", "eV": {"r²SCAN+rVV10": 2.34, "HSE06-D3(BJ)": 2.12, "optB88-vdW": 2.32, "rev-vdW-DF2": 2.46, "ωB97M-V": 2.14}, "agreement": "The slab's 5 methods with dispersion agree on the sign, and span 0.34 eV, or 15% of r²SCAN+rVV10's value."}, {"quantity": "barrier, from the bound precursor to the saddle", "eV": {"r²SCAN+rVV10": 3.0, "HSE06-D3(BJ)": 2.89, "optB88-vdW": 3.13, "rev-vdW-DF2": 3.0, "ωB97M-V": 2.92}, "agreement": "The slab's 5 methods with dispersion span 0.24 eV, or 8% of r²SCAN+rVV10's value."}, {"quantity": "reaction energy with all the products on the surface, from the layer and the gas apart", "eV": {"r²SCAN+rVV10": 0.33, "HSE06-D3(BJ)": 0.18, "optB88-vdW": 0.29, "rev-vdW-DF2": 0.46, "ωB97M-V": 0.23}, "agreement": "The slab's 5 methods with dispersion agree on the sign, and span 0.28 eV, or 85% of r²SCAN+rVV10's value."}, {"quantity": "reaction energy with its last product in the gas, from the layer and the gas apart", "eV": {"r²SCAN+rVV10": 0.84, "HSE06-D3(BJ)": 0.82, "optB88-vdW": 1.05, "rev-vdW-DF2": 0.95, "ωB97M-V": 0.87}, "agreement": "The slab's 5 methods with dispersion agree on the sign, and span 0.23 eV, or 27% of r²SCAN+rVV10's value."}], "states": [{"state": "the reaction's top", "energy_eV": 2.34, "lengths_Å": {"Si116–Cl143": 2.22, "Hf142–N93": 2.43, "Si116–N93": 2.14, "Hf142–Cl143": 2.58}, "height_of_its_Hf_above_the_undisturbed_layer's_highest_heavy_atom_Å": -3.1, "bonded_neighbours_Å": {"N93": "H94 1.02, Si62 1.79, Si116 2.14, Hf142 2.43", "Si116": "C119 1.90, Cl127 2.06, Cl128 2.15, Cl143 2.22, N93 2.14", "Hf142": "N90 2.20, N93 2.43, Cl144 2.38, Cl145 2.40, Cl146 2.41, Cl143 2.58, Cl141 2.83", "Cl143": "Si116 2.22, Hf142 2.58"}, "bader_charges_e": {"N93": -1.79, "Si116": 2.87, "Hf142": 2.49, "Cl143": -0.72}, "gap_eV": {"r²SCAN+rVV10": 3.12, "HSE06-D3(BJ)": 4.09}, "dipole_e_Å": -0.67}, {"state": "the products on the surface", "energy_eV": 0.33, "lengths_Å": {"Si116–Cl143": 2.04, "Hf142–N93": 2.04, "Si116–N93": 5.69, "Hf142–Cl143": 5.36}, "height_of_its_Hf_above_the_undisturbed_layer's_highest_heavy_atom_Å": -3.3, "bonded_neighbours_Å": {"N93": "H94 1.02, Si62 1.72, Hf142 2.04", "Si116": "C119 1.85, Cl143 2.04, Cl128 2.05, Cl127 2.06", "Hf142": "N93 2.04, N90 2.31, Cl145 2.36, Cl144 2.38, Cl146 2.41, Cl141 2.93", "Cl143": "Si116 2.04"}, "bader_charges_e": {"N93": -1.75, "Si116": 2.97, "Hf142": 2.49, "Cl143": -0.77}, "gap_eV": {"r²SCAN+rVV10": 3.37, "HSE06-D3(BJ)": 4.41}, "dipole_e_Å": -0.43}, {"state": "the surface without what leaves", "energy_eV": 0.84, "lengths_Å": {"Hf142–N93": 2.04}, "height_of_its_Hf_above_the_undisturbed_layer's_highest_heavy_atom_Å": -3.3, "bonded_neighbours_Å": {"N93": "H94 1.02, Si62 1.71, Hf142 2.04", "Hf142": "N93 2.04, N90 2.32, Cl145 2.36, Cl144 2.38, Cl146 2.40, Cl141 2.93"}, "bader_charges_e": {"N93": -1.75, "Hf142": 2.49}, "gap_eV": {"r²SCAN+rVV10": 3.45, "HSE06-D3(BJ)": 4.47}, "dipole_e_Å": -0.4}]}], "rates": {"celsius": [150, 250, 350], "gas_pressure_Pa": 10, "log10_collisions_with_a_site_per_second": [4.2, 4.1, 4.1], "the_whole_molecule": {"vibrations": "estimated", "entropy_of_adsorption_J_per_mol_K_at_250_C_and_1_bar": -209, "desorption": {"log10_prefactor_per_second_at_250_C": 18.8, "arrhenius_activation_energy_eV_at_250_C": {"r²SCAN+rVV10": 0.66, "optB88-vdW": 0.81, "HSE06-D3(BJ)": 0.77, "ωB97M-V": 0.78}, "log10_rate_constant_per_second": {"r²SCAN+rVV10": [11.0, 12.5, "at once"], "rev-vdW-DF2": [12.3, "at once", "at once"], "optB88-vdW": [9.2, 11.0, 12.3], "HSE06-D3(BJ)": [9.7, 11.4, 12.6], "ωB97M-V": [9.5, 11.3, 12.5], "spread": [3.1, null, null]}}, "log10_share_of_sites_taken_if_it_did_not_react": {"r²SCAN+rVV10": [-6.8, -8.4, -9.4], "rev-vdW-DF2": [-8.1, -9.4, -10.3], "optB88-vdW": [-5.0, -6.9, -8.2], "HSE06-D3(BJ)": [-5.5, -7.3, -8.5], "ωB97M-V": [-5.4, -7.2, -8.4], "spread": [3.1, 2.5, 2.1]}}, "reactions": [{"equation": "N–H* + HfCl₄ → N–HfCl₃* + HCl", "vibrations": "from the clean face and estimated", "over_its_transition_state_from_the_bound_molecule": {"log10_prefactor_per_second_at_250_C": 13.1, "arrhenius_activation_energy_eV_at_250_C": {"r²SCAN+rVV10": 2.04, "rev-vdW-DF2": 2.1, "optB88-vdW": 2.16, "HSE06-D3(BJ)": 1.95, "ωB97M-V": 2.08}, "log10_rate_constant_per_second": {"r²SCAN+rVV10": [-11.2, -6.5, -3.4], "rev-vdW-DF2": [-11.9, -7.1, -3.8], "optB88-vdW": [-12.6, -7.7, -4.3], "HSE06-D3(BJ)": [-10.2, -5.7, -2.7], "ωB97M-V": [-11.6, -6.9, -3.7], "spread": [2.4, 2.0, 1.6]}}, "log10_reverse_rate_constant_per_second": {"r²SCAN+rVV10": [2.0, 4.0, 5.3], "rev-vdW-DF2": [1.9, 3.9, 5.3], "optB88-vdW": [1.5, 3.6, 5.0], "HSE06-D3(BJ)": [1.3, 3.4, 4.8], "ωB97M-V": [-0.1, 2.3, 3.9], "spread": [2.1, 1.7, 1.4]}, "desorption_of_its_by_product": "at once", "log10_chance_that_a_colliding_molecule_reacts_before_it_leaves": {"r²SCAN+rVV10": [-22.2, -19.0, -16.9], "rev-vdW-DF2": [-24.1, -20.6, -18.2], "optB88-vdW": [-21.8, -18.7, -16.6], "HSE06-D3(BJ)": [-19.8, -17.2, -15.3], "ωB97M-V": [-21.2, -18.2, -16.2], "spread": [4.3, 3.4, 2.9]}, "log10_rate_per_site_per_second_if_it_were_the_only_reaction": {"r²SCAN+rVV10": [-18.0, -14.9, -12.8], "rev-vdW-DF2": [-20.0, -16.5, -14.1], "optB88-vdW": [-17.6, -14.6, -12.5], "HSE06-D3(BJ)": [-15.7, -13.0, -11.2], "ωB97M-V": [-17.0, -14.1, -12.1], "spread": [4.3, 3.5, 2.9]}}, {"equation": "N–[C₃H₇Cl₂Si]* + HfCl₄ → N–HfCl₃* + [C₃H₇Cl₂Si]Cl, where the inhibitor's group is in square brackets", "vibrations": "estimated", "over_its_transition_state_from_the_bound_molecule": {"log10_prefactor_per_second_at_250_C": 13.1, "log10_rate_constant_per_second": {"r²SCAN+rVV10": [-23.1, -16.2, -11.5], "rev-vdW-DF2": [-23.2, -16.3, -11.5], "optB88-vdW": [-24.7, -17.5, -12.6], "HSE06-D3(BJ)": [-21.8, -15.2, -10.6], "ωB97M-V": [-22.2, -15.4, -10.9], "spread": [2.9, 2.3, 2.0]}}, "log10_rate_per_site_per_second_if_it_were_the_only_reaction": {"r²SCAN+rVV10": [-29.9, -24.6, -20.9], "rev-vdW-DF2": [-31.3, -25.7, -21.8], "optB88-vdW": [-29.7, -24.4, -20.8], "HSE06-D3(BJ)": [-27.3, -22.5, -19.1], "ωB97M-V": [-27.5, -22.6, -19.3], "spread": [4.0, 3.2, 2.7]}}]}}, "on_the_layer_with_one_molecule_missing": {"the_layer_alone": {"room_above_the_roomiest_site_Å": 3.7, "gap_eV": {"r²SCAN+rVV10": 3.99, "HSE06-D3(BJ)": 4.87}, "band_edges_from_the_vacuum_eV": {"r²SCAN+rVV10": {"highest_filled": -5.28, "lowest_empty": -1.29}, "HSE06-D3(BJ)": {"highest_filled": -5.92, "lowest_empty": -1.05}}, "dipole_e_Å": -0.01}, "binding": {"value": {"quantity": "adsorption energy of the whole precursor, which is negative where it binds", "eV": {"r²SCAN+rVV10": -0.54, "HSE06-D3(BJ)": -0.66, "optB88-vdW": -0.65, "rev-vdW-DF2": -0.43, "ωB97M-V": -0.62}, "agreement": "The slab's 5 methods with dispersion agree on the sign, and span 0.23 eV, or 43% of r²SCAN+rVV10's value."}, "held_by": "bonding of its Hf to an inhibitor's Cl", "shortest_distances_Å": {"its Hf to an inhibitor's Cl": 2.9}, "height_of_its_Hf_above_the_undisturbed_layer's_highest_heavy_atom_Å": 0.8, "bader_charge_of_the_bound_molecule_e": -0.03}, "reactions": [{"sort": "exchange of its Cl with the face's N–H", "equation": "N–H* + HfCl₄ → N–HfCl₃* + HCl", "outcome": "DFT converged a saddle. On the way in between the inhibitors, the potential found no hump that lay above both its own top of the reaction and a level 1.1 eV under the gas.", "doubts": ["Some of these results are doubtful; see the notes after them."], "values": [{"quantity": "energy of the saddle, from the layer and the gas apart", "eV": {"r²SCAN+rVV10": 1.03, "HSE06-D3(BJ)": 0.85, "optB88-vdW": 0.96, "rev-vdW-DF2": 1.19, "ωB97M-V": 0.79}, "agreement": "The slab's 5 methods with dispersion agree on the sign, and span 0.40 eV, or 39% of r²SCAN+rVV10's value."}, {"quantity": "barrier, from the bound precursor to the saddle", "eV": {"r²SCAN+rVV10": 1.57, "HSE06-D3(BJ)": 1.5, "optB88-vdW": 1.61, "rev-vdW-DF2": 1.62, "ωB97M-V": 1.41}, "agreement": "The slab's 5 methods with dispersion span 0.21 eV, or 13% of r²SCAN+rVV10's value."}, {"quantity": "that top less the same reaction's on the clean face, each from its own reactants apart, in its own cell and at its own best site, which needn't be the same one", "eV": {"r²SCAN+rVV10": 2.32, "HSE06-D3(BJ)": 2.35, "optB88-vdW": 2.18, "rev-vdW-DF2": 2.25, "ωB97M-V": 2.11}, "agreement": "The slab's 5 methods with dispersion agree on the sign, and span 0.24 eV, or 10% of r²SCAN+rVV10's value."}, {"quantity": "reaction energy with its last product in the gas, from the layer and the gas apart", "eV": {"r²SCAN+rVV10": 0.87, "HSE06-D3(BJ)": 0.58, "optB88-vdW": 0.79, "rev-vdW-DF2": 0.95, "ωB97M-V": 0.69}, "agreement": "The slab's 5 methods with dispersion agree on the sign, and span 0.37 eV, or 43% of r²SCAN+rVV10's value."}], "states": [{"state": "the reaction's top", "energy_eV": 1.03, "lengths_Å": {"Hf130–N98": 2.07, "N98–H99": 2.59, "Hf130–Cl131": 4.17, "H99–Cl131": 1.29, "H99–N44": 3.69}, "height_of_its_Hf_above_the_undisturbed_layer's_highest_heavy_atom_Å": -1.3, "bonded_neighbours_Å": {"N44": "Si40 1.66, Si52 1.72, Si36 1.74", "N98": "H100 1.02, Si64 1.73, Hf130 2.07", "H99": "Cl131 1.29", "Hf130": "N98 2.07, Cl134 2.34, Cl132 2.34, Cl133 2.41, Cl116 2.76, Cl115 2.93", "Cl131": "H99 1.29"}, "bader_charges_e": {"N44": -2.4, "N98": -1.77, "H99": 0.32, "Hf130": 2.46, "Cl131": -0.34}, "gap_eV": {"r²SCAN+rVV10": 2.97, "HSE06-D3(BJ)": 3.98}, "dipole_e_Å": -0.35}, {"state": "the surface without what leaves", "energy_eV": 0.87, "lengths_Å": {"Hf130–N98": 1.98}, "height_of_its_Hf_above_the_undisturbed_layer's_highest_heavy_atom_Å": -1.8, "bonded_neighbours_Å": {"N44": "Si40 1.66, Si52 1.73, Si36 1.74", "N98": "H100 1.03, Si64 1.74, Hf130 1.98", "Hf130": "N98 1.98, Cl134 2.32, Cl133 2.32, Cl132 2.32"}, "bader_charges_e": {"N44": -2.4, "N98": -1.75, "Hf130": 2.42}, "gap_eV": {"r²SCAN+rVV10": 3.04, "HSE06-D3(BJ)": 4.04}, "dipole_e_Å": -0.12}], "notes_on_the_results": {"doubts": ["Its saddle wasn't followed down to the reactants and the products.", "In the learned potential its products didn't keep the equation's bonds while they lay together on the surface, so only their energy apart is given."]}}, {"sort": "an attack across the Si–N bond that anchors the inhibitor", "equation": "N–[C₃H₇Cl₂Si]* + HfCl₄ → N–HfCl₃* + [C₃H₇Cl₂Si]Cl", "outcome": "DFT converged a saddle, which in the learned potential leads from the whole precursor to the products. On the way in between the inhibitors, the potential found no hump that lay above both its own top of the reaction and a level 1.1 eV under the gas.", "doubts": ["Some of these results are doubtful; see the notes after them."], "values": [{"quantity": "energy of the saddle, from the layer and the gas apart", "eV": {"r²SCAN+rVV10": 0.96, "HSE06-D3(BJ)": 0.66, "optB88-vdW": 0.98, "rev-vdW-DF2": 1.11, "ωB97M-V": 0.64}, "agreement": "The slab's 5 methods with dispersion agree on the sign, and span 0.47 eV, or 49% of r²SCAN+rVV10's value."}, {"quantity": "barrier, from the bound precursor to the saddle", "eV": {"r²SCAN+rVV10": 1.5, "HSE06-D3(BJ)": 1.32, "optB88-vdW": 1.63, "rev-vdW-DF2": 1.54, "ωB97M-V": 1.26}, "agreement": "The slab's 5 methods with dispersion span 0.37 eV, or 25% of r²SCAN+rVV10's value."}, {"quantity": "reaction energy with all the products on the surface, from the layer and the gas apart", "eV": {"r²SCAN+rVV10": -0.25, "HSE06-D3(BJ)": -0.5, "optB88-vdW": -0.26, "rev-vdW-DF2": -0.09, "ωB97M-V": -0.45}, "agreement": "The slab's 5 methods with dispersion agree on the sign, and span 0.41 eV, or 164% of r²SCAN+rVV10's value."}, {"quantity": "reaction energy with its last product in the gas, from the layer and the gas apart", "eV": {"r²SCAN+rVV10": 0.44, "HSE06-D3(BJ)": 0.37, "optB88-vdW": 0.65, "rev-vdW-DF2": 0.56, "ωB97M-V": 0.37}, "agreement": "The slab's 5 methods with dispersion agree on the sign, and span 0.28 eV, or 64% of r²SCAN+rVV10's value."}], "states": [{"state": "the reaction's top", "energy_eV": 0.96, "lengths_Å": {"Si104–Cl131": 2.15, "Hf130–N72": 2.22, "Si104–N72": 2.17, "Hf130–Cl131": 3.37}, "height_of_its_Hf_above_the_undisturbed_layer's_highest_heavy_atom_Å": -2.9, "bonded_neighbours_Å": {"N72": "Si69 1.80, Si59 1.86, Si104 2.17, Hf130 2.22", "Si104": "C107 1.86, Cl115 2.10, Cl131 2.15, Cl116 2.19, N72 2.17", "Hf130": "N72 2.22, N95 2.30, N57 2.61, Cl133 2.36, Cl134 2.38, Cl132 2.42", "Cl131": "Si104 2.15"}, "bader_charges_e": {"N72": -2.19, "Si104": 2.89, "Hf130": 2.5, "Cl131": -0.77}, "gap_eV": {"r²SCAN+rVV10": 3.17, "HSE06-D3(BJ)": 4.18}, "dipole_e_Å": -0.6}, {"state": "the products on the surface", "energy_eV": -0.25, "lengths_Å": {"Si104–Cl131": 2.05, "Hf130–N72": 2.04, "Si104–N72": 4.67, "Hf130–Cl131": 5.43}, "height_of_its_Hf_above_the_undisturbed_layer's_highest_heavy_atom_Å": -2.8, "bonded_neighbours_Å": {"N72": "Si69 1.76, Si59 1.76, Hf130 2.04", "Si104": "C107 1.84, Cl116 2.04, Cl131 2.05, Cl115 2.06", "Hf130": "N72 2.04, N95 2.36, N57 2.74, Cl134 2.37, Cl133 2.37, Cl132 2.48", "Cl131": "Si104 2.05"}, "bader_charges_e": {"N72": -2.15, "Si104": 2.97, "Hf130": 2.48, "Cl131": -0.77}, "gap_eV": {"r²SCAN+rVV10": 3.33, "HSE06-D3(BJ)": 4.34}, "dipole_e_Å": -0.35}, {"state": "the surface without what leaves", "energy_eV": 0.44, "lengths_Å": {"Hf130–N72": 2.05}, "height_of_its_Hf_above_the_undisturbed_layer's_highest_heavy_atom_Å": -2.8, "bonded_neighbours_Å": {"N72": "Si69 1.76, Si59 1.76, Hf130 2.05", "Hf130": "N72 2.05, N95 2.37, N57 2.80, Cl133 2.35, Cl134 2.36, Cl132 2.49"}, "bader_charges_e": {"N72": -2.15, "Hf130": 2.48}, "gap_eV": {"r²SCAN+rVV10": 3.42, "HSE06-D3(BJ)": 4.43}, "dipole_e_Å": -0.51}], "positions_Å": {"the reaction's top": "N57 3.01 7.94 12.26; Si59 -0.07 8.50 12.52; Si69 2.13 9.42 12.95; N72 1.01 8.51 14.04; N95 1.36 5.08 13.89; Si104 -0.23 8.88 15.79; C107 0.96 9.07 17.21; Cl115 -0.64 10.74 14.92; Cl116 -2.08 9.03 16.95; Hf130 2.48 6.95 14.62; Cl131 -0.80 6.84 15.39; Cl132 4.43 5.58 14.22; Cl133 2.15 6.04 16.76; Cl134 3.93 8.64 15.44"}, "notes_on_the_results": {"doubts": ["Its saddle is so flat that the precursor's and the reacting atoms' vibrations show no unstable mode, so it may be only a shoulder."]}}], "rates": {"celsius": [150, 250, 350], "gas_pressure_Pa": 10, "log10_collisions_with_a_site_per_second": [4.2, 4.1, 4.1], "the_whole_molecule": {"vibrations": "estimated", "entropy_of_adsorption_J_per_mol_K_at_250_C_and_1_bar": -209, "desorption": {"log10_rate_constant_per_second": {"r²SCAN+rVV10": [12.4, "at once", "at once"], "rev-vdW-DF2": ["at once", "at once", "at once"], "optB88-vdW": [11.0, 12.5, "at once"], "HSE06-D3(BJ)": [11.0, 12.5, "at once"], "ωB97M-V": [11.4, 12.8, "at once"]}}, "log10_share_of_sites_taken_if_it_did_not_react": {"r²SCAN+rVV10": [-8.2, -9.5, -10.4], "rev-vdW-DF2": [-9.5, -10.5, -11.2], "optB88-vdW": [-6.9, -8.4, -9.4], "HSE06-D3(BJ)": [-6.8, -8.4, -9.4], "ωB97M-V": [-7.2, -8.7, -9.7], "spread": [2.7, 2.1, 1.8]}}, "reactions": [{"equation": "N–H* + HfCl₄ → N–HfCl₃* + HCl", "vibrations": "from the clean face and estimated", "over_its_transition_state_from_the_bound_molecule": {"log10_prefactor_per_second_at_250_C": 13.1, "log10_rate_constant_per_second": {"r²SCAN+rVV10": [-5.4, -1.9, 0.5], "rev-vdW-DF2": [-6.0, -2.4, 0.1], "optB88-vdW": [-6.0, -2.3, 0.2], "HSE06-D3(BJ)": [-4.7, -1.3, 1.0], "ωB97M-V": [-3.6, -0.4, 1.8], "spread": [2.4, 2.0, 1.7]}}, "log10_rate_per_site_per_second_if_it_were_the_only_reaction": {"r²SCAN+rVV10": [-13.6, -11.4, -9.8], "rev-vdW-DF2": [-15.5, -12.9, -11.1], "optB88-vdW": [-12.8, -10.7, -9.3], "HSE06-D3(BJ)": [-11.5, -9.7, -8.4], "ωB97M-V": [-10.8, -9.1, -7.9], "spread": [4.7, 3.8, 3.2]}}, {"equation": "N–[C₃H₇Cl₂Si]* + HfCl₄ → N–HfCl₃* + [C₃H₇Cl₂Si]Cl, where the inhibitor's group is in square brackets", "vibrations": "estimated", "over_its_transition_state_from_the_bound_molecule": {"log10_prefactor_per_second_at_250_C": 13.1, "arrhenius_activation_energy_eV_at_250_C": {"r²SCAN+rVV10": 1.54, "rev-vdW-DF2": 1.59, "optB88-vdW": 1.67, "HSE06-D3(BJ)": 1.37, "ωB97M-V": 1.31}, "log10_rate_constant_per_second": {"r²SCAN+rVV10": [-5.3, -1.8, 0.6], "rev-vdW-DF2": [-5.8, -2.2, 0.3], "optB88-vdW": [-6.8, -3.0, -0.4], "HSE06-D3(BJ)": [-3.2, -0.1, 2.1], "ωB97M-V": [-2.4, 0.5, 2.6], "spread": [4.4, 3.5, 3.0]}}, "log10_reverse_rate_constant_per_second": {"r²SCAN+rVV10": [-1.9, 1.0, 2.9], "rev-vdW-DF2": [-1.7, 1.1, 3.1], "optB88-vdW": [-2.2, 0.8, 2.7], "HSE06-D3(BJ)": [-1.3, 1.4, 3.3], "ωB97M-V": [-0.4, 2.2, 4.0], "spread": [1.8, 1.4, 1.3]}, "desorption_of_its_by_product": {"log10_rate_constant_per_second": {"r²SCAN+rVV10": [12.6, "at once", "at once"], "rev-vdW-DF2": ["at once", "at once", "at once"], "optB88-vdW": [10.1, 12.1, "at once"], "HSE06-D3(BJ)": [10.6, 12.5, "at once"], "ωB97M-V": [11.2, 13.0, "at once"]}}, "log10_chance_that_a_colliding_molecule_reacts_before_it_leaves": {"r²SCAN+rVV10": [-17.6, -15.4, -13.8], "rev-vdW-DF2": [-19.4, -16.8, -15.0], "optB88-vdW": [-17.8, -15.5, -13.9], "HSE06-D3(BJ)": [-14.1, -12.5, -11.4], "ωB97M-V": [-13.8, -12.3, -11.2], "spread": [5.6, 4.5, 3.8]}, "log10_rate_per_site_per_second_if_it_were_the_only_reaction": {"r²SCAN+rVV10": [-13.5, -11.3, -9.7], "rev-vdW-DF2": [-15.3, -12.7, -10.9], "optB88-vdW": [-13.7, -11.4, -9.9], "HSE06-D3(BJ)": [-10.0, -8.4, -7.3], "ωB97M-V": [-9.6, -8.1, -7.1], "spread": [5.7, 4.6, 3.8]}}]}}, "run_times": ["annealing of the layer with the learned potential PET-MAD and D3(BJ), 2 runs (129 to 141 atoms): 452 to 609 s each on 16 vCPUs (AMD EPYC, Intel Xeon).", "search for the precursor's poses on the layer with the learned potential PET-MAD and D3(BJ), 2 runs (134 to 146 atoms): 778 to 793 s each on 16 vCPUs (AMD EPYC).", "search for the precursor's reaction in the layer with the learned potential PET-MAD and D3(BJ), 4 runs (134 to 146 atoms): 2,633 to 3,225 s each on 16 vCPUs (AMD EPYC).", "r²SCAN+rVV10 relaxation of a molecule in the DFT code, with the learned potential PET-MAD choosing the steps, 4 runs (2 to 14 atoms): 12 to 202 s each on 8 vCPUs (AMD EPYC, Intel Xeon).", "r²SCAN+rVV10 single point of a molecule in the DFT code, with a search for lower electronic states, 4 runs (2 to 14 atoms): 12 to 209 s each on 8 vCPUs (AMD EPYC, Intel Xeon).", "r²SCAN+rVV10 relaxation, with the learned potential PET-MAD choosing the steps, 18 runs (120 to 146 atoms): 22 to 207 s each on 16 vCPUs (AMD EPYC, Intel Xeon).", "anneals by molecular dynamics, and relaxations with a learned potential, and not DFT, 6 runs (134 to 146 atoms): 80 to 194 s each on one shared H100.", "r²SCAN+rVV10 single point, with a search for lower electronic states, 15 runs (120 to 146 atoms): 58 to 232 s each on 16 vCPUs (AMD EPYC, Intel Xeon).", "r²SCAN+rVV10 search for a saddle in the DFT code, with the learned potential PET-MAD choosing the steps, 6 runs (134 to 146 atoms): 64 to 967 s each on 16 vCPUs (AMD EPYC, Intel Xeon).", "rev-vdW-DF2 single point, with a search for lower electronic states, 2 runs (129 to 141 atoms): 34 to 131 s each on 16 vCPUs (AMD EPYC, Intel Xeon).", "optB88-vdW single point, with a search for lower electronic states, 2 runs (129 to 141 atoms): 35 s each on 16 vCPUs (AMD EPYC).", "HSE06-D3(BJ) single point, with a search for lower electronic states, 2 runs (129 to 141 atoms): 149 to 752 s each on 16 vCPUs (AMD EPYC, Intel Xeon).", "ωB97M-V single point, with a search for lower electronic states, 2 runs (129 to 141 atoms): 437 to 580 s each on 16 vCPUs (AMD EPYC).", "rev-vdW-DF2 single point of a molecule in the DFT code, with a search for lower electronic states, 4 runs (2 to 14 atoms): 10 to 24 s each on 8 vCPUs (AMD EPYC).", "optB88-vdW single point of a molecule in the DFT code, with a search for lower electronic states, 4 runs (2 to 14 atoms): 10 to 25 s each on 8 vCPUs (AMD EPYC).", "HSE06-D3(BJ) single point of a molecule in the DFT code, with a search for lower electronic states, 3 runs (2 to 14 atoms): 10 to 30 s each on 8 vCPUs (AMD EPYC).", "ωB97M-V single point of a molecule in the DFT code, with a search for lower electronic states, 3 runs (2 to 14 atoms): 26 to 101 s each on 8 vCPUs (AMD EPYC).", "HSE06-D3(BJ) single point of a molecule in the DFT code, with a search for lower electronic states (14 atoms): 62 s on 16 vCPUs (Intel Xeon).", "ωB97M-V single point of a molecule in the DFT code, with a search for lower electronic states (14 atoms): 72 s on 16 vCPUs (AMD EPYC).", "rev-vdW-DF2 single points on 7 structures in the DFT code, with a search for lower electronic states (146 atoms): 289 s on 16 vCPUs (AMD EPYC).", "optB88-vdW single points on 7 structures in the DFT code, with a search for lower electronic states (146 atoms): 312 s on 16 vCPUs (AMD EPYC).", "HSE06-D3(BJ) single points on 7 structures in the DFT code, with a search for lower electronic states (146 atoms): 1,002 s on 16 vCPUs (AMD EPYC).", "ωB97M-V single points on 7 structures in the DFT code, with a search for lower electronic states (146 atoms): 4,196 s on 16 vCPUs (AMD EPYC).", "rev-vdW-DF2 single points on 6 structures in the DFT code, with a search for lower electronic states (134 atoms): 332 s on 16 vCPUs (AMD EPYC).", "optB88-vdW single points on 6 structures in the DFT code, with a search for lower electronic states (134 atoms): 219 s on 16 vCPUs (AMD EPYC).", "HSE06-D3(BJ) single points on 6 structures in the DFT code, with a search for lower electronic states (134 atoms): 955 s on 16 vCPUs (Intel Xeon).", "ωB97M-V single points on 6 structures in the DFT code, with a search for lower electronic states (134 atoms): 6,274 s on 16 vCPUs (Intel Xeon).", "r²SCAN+rVV10 force constants by finite differences in the DFT code, 3 runs (129 to 134 atoms): 296 to 1,738 s each on 16 vCPUs (AMD EPYC, Intel Xeon).", "r²SCAN+rVV10 force constants by finite differences in the DFT code (5 atoms): 136 s on 8 vCPUs (Intel Xeon)."]}